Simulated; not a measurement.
{"formula": "Cu3N", "space_group": "Pm-3m", "property": "the electronic and static permittivities, Born charges and optical vibrations at Γ", "method": {"name": "the dielectric response, starting from the crystal as relaxed in PBE", "program": "our DFT code", "run_in": "PBE", "as_run": ["Our DFT code calculated the response to a field and the vibrations at Γ by perturbation theory in PBE, for the relaxed crystal. The k-mesh may be coarse for the vibrations. It wasn't refined further, since a small error in their forces would change the static permittivity by under 4%."], "by_quantity": ["birefringence: PBE, of the electrons alone, at long wavelengths; in size", "refractive index: PBE, of the electrons alone, at long wavelengths"], "in_general": "Perturbation theory gives the electronic permittivity and, except in most magnets, the Born charges. Where it can't take the ground state's functional, another stands in. Harmonic vibrations give the ions' part. Against measurements, r²SCAN's electronic permittivity was typically 5% off (HSE06's 2%), at worst 31% high or 66% low, and the top frequency 3%. Across 120 crystals, r²SCAN's static permittivity was typically 4% off below 20, and 21% above. Our DFT code gives the electrons' response and force constants. A repeat uses VASP. Our own scripts take slopes where runs give only forces or Berry phases, impose symmetry and sum rules, find the modes, and apply Gonze and Lee's formulas.", "caveats": ["In our tests r²SCAN's ε∞ was 7% above measurement in GaAs, but 29% in Cu₂O, whose band edge has d states."]}, "notes": ["Our DFT code calculated the response to a field and the vibrations at Γ by perturbation theory in PBE, for the relaxed crystal. The k-mesh may be coarse for the vibrations. It wasn't refined further, since a small error in their forces would change the static permittivity by under 4%."], "caution": "Some of these results are doubtful; see the notes after them.", "values": {"electronic_permittivity": 13.23, "static_permittivity": 13.6, "refractive_index": 3.638, "birefringence": 0, "lowest_optical_vibration_at_Γ_in_cm⁻¹": 88, "highest_vibration_at_Γ_without_the_longitudinal_shift_in_cm⁻¹": 626, "highest_vibration_at_Γ_with_the_longitudinal_shift_in_cm⁻¹": 636}, "structure": {"cell": {"a": 3.827}, "sites": [["Cu", "3c", 0, 0.5, 0.5], ["N", "1b", 0.5, 0.5, 0.5]], "relaxed_in": "PBE", "starting_structure": "a measured one from the Crystallography Open Database"}, "notes_on_the_results": {"notes": ["Electronic permittivity ε∞, with the ions held: 13.23. Well below the gap and above the vibrations, the mean gives a refractive index of 3.638. In PBE, whose gaps are usually too narrow, the least direct gap is only 0.75 eV, so the index and the figures that follow from it may be too large. In our tests r²SCAN's ε∞ was 7% above measurement in GaAs, but 29% in Cu₂O, whose band edge has d states.", "Born charges in e, as means over directions: Cu +0.47 (principal values −0.02, −0.02 and +1.47), N −1.42.", "Static permittivity, with the ions free and the cell held: 13.6. Of the 0.40 that the ions add to the mean, 0.40 comes from the vibration at 626 cm⁻¹ (kinetic energy 82% N and 18% Cu). The polar vibrations' mean frequency, weighted by what each adds and taken over inverse squares, is 626 cm⁻¹.", "Optical vibrations at Γ, without the longitudinal shift, in cm⁻¹: 88 (×3), 145* (×3), 626* (×3). Those marked * are infrared-active. The lowest one's kinetic energy is 100% Cu, and the highest one's 82% N and 18% Cu. With the field that a long polar wave brings, the highest frequency in any direction is 636 cm⁻¹."], "on_the_method": {"caveats": ["In PBE, whose gaps are usually too narrow, the least direct gap is only 0.75 eV, so the index and the figures that follow from it may be too large."]}}, "run_times": {"this_calculation": ["Our DFT code, PBE DFPT Γ-point phonons, permittivity and Born charges with their ground state (4 atoms, 686 k-points, 1,600-point non-uniform k-mesh for the field's response in a reduced basis): 79 s on 4 vCPUs (AMD EPYC)."]}}